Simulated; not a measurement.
{"formula": "Ag2CuVTe4", "space_group": "P-42m", "property": "surface energy and band edges", "of": {"face": "(0 0 1)", "terminations": ["Cu, with 2 Te at 1.40 Å beneath it as cut", "2 Te, with Ag2V at 1.55 Å beneath it as cut"]}, "method": {"name": "r²SCAN+rVV10 on a slab", "program": "dft"}, "notes": ["The cut breaks 5.1 Cu–Te (2.52 Å) bonds per nm², besides 2.5 Cu–V (2.96 Å) contacts, for the two new faces together.", "The slab's two sides differ, so its energy and stress are their means, and any pair of numbers is in the order of the terminations.", "The slab is bare and stoichiometric. A learned potential (PET-OMat) chose its cut.", "The values leave out spin–orbit coupling.", "The remaining notes are on the crystal's structure and ground state.", "r²SCAN+rVV10 puts Cu's and Ag's filled d levels too high, so such a compound's gap is typically 0.6 to 1.1 eV too narrow, and can close."], "caution": "Some of these results are doubtful; see the notes after them.", "structure": {"cell": {"a": 6.275, "c": 5.911}, "sites": [["Ag", "2e", 0.5, 0, 0], ["Cu", "1b", 0.5, 0.5, 0.5], ["V", "1d", 0.5, 0.5, 0], ["Te", "4n", 0.2643, 0.2643, 0.2625]], "relaxed_in": "r²SCAN+rVV10", "starting_structure": "a calculated one, made by putting other elements into a structure from the Materials Project or the Crystallography Open Database and relaxing it with the learned potential PET-OMat", "slab": {"atoms": 32, "thickness_A": 23.6, "surface_cell": {"a": 6.28, "b": 6.28, "gamma": 90.0}}}, "values": {"mean_surface_energy_J_per_m2": null, "ionisation_energy_eV": null, "electron_affinity_eV": null}, "ground_state": {"method": "r²SCAN+rVV10", "program": "dft", "energy_above_hull_meV_per_atom": 63, "magnetic_order": "none"}, "notes_on_the_results": {"notes": ["As cut, the slab has an electric field inside, from a polar cut or from charge that passes between its sides, and it wasn't relaxed. Another termination of this face needn't have one. Such a field tilts a slab's levels, and makes its energy depend on its thickness. So its figures are unreliable, and none is given as a value.", "The remaining notes are on the crystal's structure and ground state.", "The crystal's relaxation began in space group Cmm2 with 8 atoms in the primitive cell, and ended within 0.03 Å of the higher symmetry of space group P-42m."], "on_the_method": {"known_error": "None applies, since it gives no value."}}, "run_times": {"this_property": ["The learned potential PET-OMat, first guess at the structure, which DFT may not use (8 atoms): 13 s on 4 vCPUs (AMD EPYC).", "The learned potential PET-OMat, screening and relaxations of candidate slabs, 3 runs (at most 128 atoms): from 65 s (1 face) to 3.4 min (12 faces) on 16 vCPUs, summing to 5.7 min.", "r²SCAN+rVV10 single point, 21 runs: from 17 s (24 atoms, 9 k-points, cell with vacuum) to 3.1 min (24 atoms, 90 k-points, cell with vacuum) on 16 vCPUs, summing to 30 min.", "r²SCAN+rVV10 single point, 4 runs: from 11 s (8 atoms, 150 k-points) to 56 s (32 atoms, 4 k-points, cell with vacuum) on 4 vCPUs, summing to 96 s.", "r²SCAN+rVV10 relaxation in a fixed cell, 7 runs (cell with vacuum): from 30 s (24 atoms, 9 k-points, 6 steps) to 4.8 min (40 atoms, 25 k-points, 5 steps) on 16 vCPUs, summing to 12 min.", "r²SCAN+rVV10 single point with band energies, 3 runs (cell with vacuum): from 1.8 min (64 atoms, 16 k-points, bands at 16 k-points) to 4.1 min (40 atoms, 49 k-points, bands at 13 k-points) on 16 vCPUs, summing to 8.9 min.", "r²SCAN+rVV10 single point with band energies, 2 runs (8 atoms, bands at 1 k-point): 9 s (90 k-points) and 9 s (108 k-points) on 4 vCPUs (AMD EPYC).", "HSE06 single point with band energies (8 atoms, 90 k-points, bands at 6 k-points): 45 s on 16 vCPUs (Intel Xeon).", "HSE06 single point, 3 runs (cell with vacuum): from 1.8 min (32 atoms, 4 k-points) to 3.8 min (48 atoms, 4 k-points) on 16 vCPUs (Intel Xeon), summing to 9.3 min.", "Together these used 18 vCPU-hours.", "These runs were for 6 cuts of its faces together."]}}